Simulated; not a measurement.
{"formula": "Sr6CaSn3N2", "space_group": "Cmmm", "property": "orbital make-up of the electronic states", "method": {"name": "r²SCAN, with Löwdin's projections of the states", "program": "our DFT code", "known_error": "In our tests on 61 crystals, our DFT code and VASP agreed within 0.05 eV on a centre and 1 point on a share nine times in ten, but another choice of orbitals often changes a share by 10 to 60% of itself, and typically moves a centre by 0.1 eV, or by 0.3 for an early metal's d and 0.7 for a metal's p."}, "notes": ["Our DFT code projects the states on free atoms' orbitals, made orthogonal by Löwdin's method, and our own script averages over energy, so counts and shares are approximate.", "A shell's centre is the mean energy of the middle 80% of its filled states, over all its element's atoms, and its marks are the means around their 10% and 90% points. Its count includes its share of the bonds, so a formally empty shell has one too.", "What a shell has below the lowest energy that is counted, as in the 2s bands of N, O and F, is left out, so its count can be short.", "Energies are from the Fermi level, and states are counted down to −12 eV, or −17 for Sn 5s. A shell may have gaps between its marks, so its centre is a mean and needn't be a level. Weight in a distant band can pull a mark far out, and the centre too.", "Densities of states are of both spins, and are converged to about 5%, except beside narrow peaks and in dips. Those at the Fermi level are averaged over about 0.1 eV, so beside a steep edge they take in its tail.", "The rest of the states lies in shells that aren't named, such as most elements' outer s, or in no orbital, as between the atoms. Most metals' empty p shells aren't projected on, so their neighbours' counts and shares take in part of that weight.", "The empty d shells of Sr and Ca are projected on for the shares, and not for the counts.", "The d shells of Sr and Ca are wide enough to take in part of the neighbours' states, so their weight at the Fermi level can be too high.", "These states are calculated without spin–orbit coupling, which would split Sn 5p."], "values": {"filled_shells": {"Sn 5s": {"electrons_per_atom": 1.7, "centre_eV": -6.79, "lower_mark_eV": -8.3, "upper_mark_eV": -5.1}, "Sn 5p": {"electrons_per_atom": 3.8, "centre_eV": -1.42, "lower_mark_eV": -3.0, "upper_mark_eV": -0.5}, "N 2p": {"electrons_per_atom": 4.9, "centre_eV": -1.53, "lower_mark_eV": -2.4, "upper_mark_eV": -0.9}}, "states_at_the_fermi_level_per_eV_per_atom": 0.1, "mean_states_per_eV_per_atom_in_ranges_from_the_fermi_level": {"−1.5 to 0 eV": 0.79, "−0.3 to 0 eV": 0.13, "0 to 0.3 eV": 0.096, "0 to 1.5 eV": 0.26}, "shares_at_the_fermi_level_percent": {"Sn 5p": 48, "Sr 4d": 30, "N 2p": 7, "Sn 5s": 7, "Ca 3d": 2, "the rest": 7}, "states_at_the_fermi_level_per_eV_per_atom_of_its_element": {"Sr 4d": 0.06, "Ca 3d": 0.021, "Sn 5s": 0.027, "Sn 5p": 0.19, "N 2p": 0.043}}, "structure": {"cell": {"a": 5.169, "b": 25.008, "c": 5.281}, "sites": [["Sr", "4i", 0, 0.1974, 0], ["Sr", "4i", 0, 0.4054, 0], ["Sr", "4j", 0, 0.0937, 0.5], ["Ca", "2a", 0, 0, 0], ["Sn", "2c", 0.5, 0, 0.5], ["Sn", "4j", 0, 0.2894, 0.5], ["N", "4i", 0, 0.1, 0]], "relaxed_in": "r²SCAN", "starting_structure": "a calculated one from the Open Quantum Materials Database"}, "ground_state": {"method": "r²SCAN", "program": "our DFT code", "energy_above_hull_meV_per_atom": 8, "magnetic_order": "none"}, "notes_on_the_results": {"notes": ["Within 1.5 eV of the Fermi level the density of states, per eV and atom and averaged over about 0.1 eV, is highest (1.40) at −1.10 eV. It stays above half of that from −1.53 to −0.53 eV, which reaches beyond those 1.5 eV. Within 1.5 eV of the Fermi level it is lowest (0.091) at +0.30 eV."]}, "run_times": {"this_property": ["Our DFT code, r²SCAN single point with density of states, 2 runs (12 atoms, 7×7×7 k-mesh, 13×13×13 k-mesh for the density of states): 62 to 80 s each on 16 vCPUs (AMD EPYC).", "Of these, the runs added for the analysis of the shells (methods run: r²SCAN) used 17 vCPU-minutes.", "Of these, the runs added for the analysis of the Fermi level (methods run: r²SCAN) used 21 vCPU-minutes.", "A calculation may also rest on runs that weren't added for it."]}}